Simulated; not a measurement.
{"formula": "La2FeGa6", "space_group": "Fm-3m", "property": "electric field gradients and quadrupole couplings", "method": {"name": "r²SCAN", "program": "dft", "known_error": "In our tests on 74 crystals, none a known magnet or with a U, 83 quadrupole couplings lay typically 10% from the measured ones, but small ones can be far off, and in four salts with nearly degenerate d orbitals Fe's Mössbauer splittings were mostly 1.6 to 3 times too large."}, "notes": ["The gradients are for atoms at rest. Vzz is the tensor's principal value of largest size. A coupling is the size of eQVzz/h, for the isotope's tabulated quadrupole moment Q (Stone, IAEA, INDC(NDS)-0833, 2021).", "The gradients are those of the magnetic state, whose order, uneven filling of the orbitals or slight distortion can give a site a gradient or an asymmetry that the structure's symmetry forbids. Where it makes a site's atoms differ, the largest is given. An NQR line leaves out the hyperfine field of that order, which would split it.", "The remaining notes are on the crystal's structure and ground state.", "r²SCAN puts the magnetic metals Cr, Fe and Co too low in energy beside many of their compounds, so one that has been made can seem unstable, most of all where that element is among its competing phases.", "r²SCAN can give a metal moments that are too large, or that the real one lacks, and can choose the wrong order."], "caution": "Some of these results are doubtful; see the notes after them.", "structure": {"cell": {"a": 8.969}, "sites": [["La", "8c", 0.25, 0.25, 0.25], ["Fe", "4a", 0, 0, 0], ["Ga", "24e", 0.2836, 0, 0]], "relaxed_in": "r²SCAN", "starting_structure": "a guess, made by putting other elements into a known structure and scaling its cell"}, "values": {"sites": {"La": {"Vzz_1e21_V_per_m2": 0.0}, "Fe": {"Vzz_1e21_V_per_m2": 0.0}, "Ga": {"Vzz_1e21_V_per_m2": -0.12, "asymmetry": 0.0, "Vzz_axis": "along ⟨100⟩ (towards a neighbouring Fe)", "isotope": "69Ga", "quadrupole_coupling_size_MHz": 0.493, "highest_NQR_line_MHz": 0.246}}}, "ground_state": {"method": "r²SCAN", "program": "dft", "energy_above_hull_meV_per_atom": 59, "magnetic_order": "ferromagnetic"}, "notes_on_the_results": {"notes": ["At Ga, a coarser mesh of k-points changes the gradient by 12%.", "Among the atoms of Ga, Vzz lies along 3 different directions.", "By Löwdin's projections, Ga's p orbital along the axis of Vzz holds 0.72 electrons, and the two across it 0.70 each on average. These counts move charge from anions to cations, so they compare only between sites with like neighbours, and to about 0.03 electron. In our tests an imbalance of under 0.2 electron followed the gradient poorly."]}, "run_times": {"this_property": ["r²SCAN single point with electric field gradients (9 atoms, 13×13×13 k-mesh, spin-polarised): 30 s on 16 vCPUs (AMD EPYC).", "r²SCAN single point with electric field gradients (9 atoms, 1,024 k-points, spin-polarised): 47 s on 4 vCPUs (AMD EPYC).", "r²SCAN single point (9 atoms, 8×8×8 k-mesh, spin-polarised): 37 s on 4 vCPUs (AMD EPYC).", "Together these used 14 vCPU-minutes."]}}